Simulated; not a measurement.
{"series": "on α-cristobalite SiO₂(101) with 4.9 single silanols per nm²: first Si₂Cl₆ binds at O–H and loses Cl as HCl; and in this step HY replaces the grafted group's Cl with Y, releasing HCl", "what_changes": "the molecule HY", "about": "These values are gathered from the members' own records, and the series may have further members that aren't given here. A pair of members is compared in the methods that have both. The methods disagree on it if two put it in opposite orders, each by more than any stated margin, and it's otherwise too close to tell if one is within that margin. Signs are counted likewise. A percentage is null where the mean size is within the margin. Agreement between methods doesn't show that they're right.", "quantities": [{"quantity": "the barrier from the lowest earlier minimum on the surface to the saddle, in eV", "methods_and_checks": ["Plane-wave PAW DFT on slabs in VASP 6.6.1, with no zero-point terms. A learned potential proposed the structures, r²SCAN+rVV10 converged them, and any other method is a single point on those. This sort of step missed our check against measurements. Against 4 measured apparent activation energies, of silanes with silica's OH and of water with Al–CH₃, with zero-point terms added, r²SCAN+rVV10 was off by 0.27 eV on average (31% of their mean size), and too low in 2. On the same structures the error was 0.26 eV (30%) in HSE06-D3(BJ), 0.28 eV (33%) in rev-vdW-DF2, 0.48 eV (56%) in RPBE. Of 5 differences over 0.3 eV between those cases, r²SCAN+rVV10 had the right sign in 3, and was off by 0.45 eV (55%) on average. One reference was measured in supercritical CO₂, and one is our slope through two measured rates. No barrier of a metal precursor, or on a nitride, was checked. As a rough test of energies, one molecule's ligand exchanges in r²SCAN+rVV10 released this share of a whole cycle's measured heat, which includes the film's condensation: 72% for Al₂O₃. These checks, and any counts of repeated searches, are from calculations in our DFT code, another code. On our DFT code's structures for 81 cases, VASP's barriers and energies differed from that code's by a mean 0.016 eV in r²SCAN+rVV10 (1.4% of their mean size), by 0.009 eV or less in HSE06-D3(BJ) and RPBE (under 1%), and by 0.031 eV in rev-vdW-DF2 (3%). In the 38 quickest of 64 cases that were repeated whole, r²SCAN+rVV10's values differed by a median 0.013 eV (1%). But three of those searches ended with another path or site, and had values up to fourfold, or 1.5 eV, apart. RPBE has no dispersion term, so can put a state that dispersion binds, as it does a large adsorbed molecule, far too high. The methods' agreement is therefore also counted without it. A value “on a cluster” is a hybrid's on the slab, corrected to the named method on a cluster that is cut from it, and so isn't independent of that hybrid's."], "members": [{"member": "AcOH", "r²SCAN+rVV10": 0.71, "CCSD(T) on a cluster": 0.9, "HSE06-D3(BJ)": 0.81, "rev-vdW-DF2": 0.74, "RPBE": 0.93, "ωB97M-V on a cluster": 0.81}, {"member": "HCOOH", "note": "Its own record lists a doubt.", "r²SCAN+rVV10": 0.84, "CCSD(T) on a cluster": 1.04, "HSE06-D3(BJ)": 0.96, "rev-vdW-DF2": 0.87, "RPBE": 1.24, "ωB97M-V on a cluster": 0.93}, {"member": "H₂", "r²SCAN+rVV10": 1.97, "CCSD(T) on a cluster": 2.25, "HSE06-D3(BJ)": 1.99, "rev-vdW-DF2": 1.93, "RPBE": 2.09, "ωB97M-V on a cluster": 2.14}, {"member": "H₂O₂", "r²SCAN+rVV10": 0.83, "CCSD(T) on a cluster": 1.02, "HSE06-D3(BJ)": 0.91, "rev-vdW-DF2": 0.8, "RPBE": 0.83, "ωB97M-V on a cluster": 0.91}, {"member": "H₂Se", "r²SCAN+rVV10": 0.99, "CCSD(T) on a cluster": 1.29, "HSE06-D3(BJ)": 1.03, "rev-vdW-DF2": 0.89, "RPBE": 1.09, "ωB97M-V on a cluster": 1.18}, {"member": "MeNH₂", "note": "Its own record lists a doubt. Its saddle is very loose, or another motion's.", "r²SCAN+rVV10": 0.67, "CCSD(T) on a cluster": 0.7, "HSE06-D3(BJ)": 0.68, "rev-vdW-DF2": 0.65, "RPBE": 0.46, "ωB97M-V on a cluster": 0.77}, {"member": "Me₂NNH₂", "note": "The path rises with no saddle."}, {"member": "N₂H₄", "note": "Only a part of the step has a saddle."}, {"member": "glycol", "note": "Its own record lists a doubt.", "r²SCAN+rVV10": 0.61, "CCSD(T) on a cluster": 0.76, "HSE06-D3(BJ)": 0.68, "rev-vdW-DF2": 0.61, "RPBE": 0.79, "ωB97M-V on a cluster": 0.62}, {"member": "iPrOH", "note": "Its own record lists a doubt.", "r²SCAN+rVV10": 0.57, "CCSD(T) on a cluster": 0.71, "HSE06-D3(BJ)": 0.65, "rev-vdW-DF2": 0.55, "RPBE": 0.71, "ωB97M-V on a cluster": 0.62}, {"member": "tBuOH", "note": "Its own record lists a doubt.", "r²SCAN+rVV10": 0.66, "HSE06-D3(BJ)": 0.72, "rev-vdW-DF2": 0.67, "RPBE": 0.85, "ωB97M-V on a cluster": 0.64}], "agreement": {"margin": 0.03, "all methods but CCSD(T) on a cluster and RPBE and ωB97M-V on a cluster": {"on_each_member's_sign": {"agree": 9, "disagree": 0}, "on_each_pair's_order": {"agree": 30, "disagree": 0, "too_close_to_tell": 6}}, "all methods": {"on_each_member's_sign": {"agree": 9, "disagree": 0}, "on_each_pair's_order": {"agree": 26, "disagree": 5, "too_close_to_tell": 5}}, "HSE06-D3(BJ) against r²SCAN+rVV10": {"on_each_member's_sign": {"agree": 9, "disagree": 0}, "on_each_pair's_order": {"agree": 31, "disagree": 0, "too_close_to_tell": 5}, "mean_difference": 0.0644, "mean_absolute_difference_as_percent_of_the_mean_size": 7.4, "mean_absolute_difference_in_changes_between_members_as_percent_of_their_mean_size": 10.7}, "rev-vdW-DF2 against r²SCAN+rVV10": {"on_each_member's_sign": {"agree": 9, "disagree": 0}, "on_each_pair's_order": {"agree": 33, "disagree": 0, "too_close_to_tell": 3}, "mean_difference": -0.0156, "mean_absolute_difference_as_percent_of_the_mean_size": 3.6, "mean_absolute_difference_in_changes_between_members_as_percent_of_their_mean_size": 11.4}, "RPBE against r²SCAN+rVV10": {"on_each_member's_sign": {"agree": 9, "disagree": 0}, "on_each_pair's_order": {"agree": 29, "disagree": 4, "too_close_to_tell": 3}, "mean_difference": 0.127, "mean_absolute_difference_as_percent_of_the_mean_size": 19.9, "mean_absolute_difference_in_changes_between_members_as_percent_of_their_mean_size": 46.0}, "ωB97M-V on a cluster against r²SCAN+rVV10": {"on_each_member's_sign": {"agree": 9, "disagree": 0}, "on_each_pair's_order": {"agree": 31, "disagree": 0, "too_close_to_tell": 5}, "mean_difference": 0.0856, "mean_absolute_difference_as_percent_of_the_mean_size": 10.3, "mean_absolute_difference_in_changes_between_members_as_percent_of_their_mean_size": 19.8}, "CCSD(T) on a cluster against r²SCAN+rVV10": {"on_each_member's_sign": {"agree": 8, "disagree": 0}, "on_each_pair's_order": {"agree": 25, "disagree": 1, "too_close_to_tell": 2}, "mean_difference": 0.185, "mean_absolute_difference_as_percent_of_the_mean_size": 20.6, "mean_absolute_difference_in_changes_between_members_as_percent_of_their_mean_size": 22.2}}}, {"quantity": "the largest rise on the whole way from the reactants to the products, any desorption included, in eV", "methods_and_checks": ["Plane-wave PAW DFT on slabs in VASP 6.6.1, with no zero-point terms. A learned potential proposed the structures, r²SCAN+rVV10 converged them, and any other method is a single point on those. This sort of step missed our check against measurements. Against 4 measured apparent activation energies, of silanes with silica's OH and of water with Al–CH₃, with zero-point terms added, r²SCAN+rVV10 was off by 0.27 eV on average (31% of their mean size), and too low in 2. On the same structures the error was 0.26 eV (30%) in HSE06-D3(BJ), 0.28 eV (33%) in rev-vdW-DF2, 0.48 eV (56%) in RPBE. Of 5 differences over 0.3 eV between those cases, r²SCAN+rVV10 had the right sign in 3, and was off by 0.45 eV (55%) on average. One reference was measured in supercritical CO₂, and one is our slope through two measured rates. No barrier of a metal precursor, or on a nitride, was checked. As a rough test of energies, one molecule's ligand exchanges in r²SCAN+rVV10 released this share of a whole cycle's measured heat, which includes the film's condensation: 72% for Al₂O₃. These checks, and any counts of repeated searches, are from calculations in our DFT code, another code. On our DFT code's structures for 81 cases, VASP's barriers and energies differed from that code's by a mean 0.016 eV in r²SCAN+rVV10 (1.4% of their mean size), by 0.009 eV or less in HSE06-D3(BJ) and RPBE (under 1%), and by 0.031 eV in rev-vdW-DF2 (3%). In the 38 quickest of 64 cases that were repeated whole, r²SCAN+rVV10's values differed by a median 0.013 eV (1%). But three of those searches ended with another path or site, and had values up to fourfold, or 1.5 eV, apart. RPBE has no dispersion term, so can put a state that dispersion binds, as it does a large adsorbed molecule, far too high. The methods' agreement is therefore also counted without it. A value “on a cluster” is a hybrid's on the slab, corrected to the named method on a cluster that is cut from it, and so isn't independent of that hybrid's."], "members": [{"member": "AcOH", "r²SCAN+rVV10": 0.76, "CCSD(T) on a cluster": 0.9, "HSE06-D3(BJ)": 0.81, "rev-vdW-DF2": 0.76, "RPBE": 0.93, "ωB97M-V on a cluster": 0.81}, {"member": "HCOOH", "note": "Its own record lists a doubt.", "r²SCAN+rVV10": 0.84, "CCSD(T) on a cluster": 1.04, "HSE06-D3(BJ)": 0.96, "rev-vdW-DF2": 0.87, "RPBE": 1.24, "ωB97M-V on a cluster": 0.93}, {"member": "H₂", "r²SCAN+rVV10": 1.97, "CCSD(T) on a cluster": 2.25, "HSE06-D3(BJ)": 1.99, "rev-vdW-DF2": 1.93, "RPBE": 2.14, "ωB97M-V on a cluster": 2.14}, {"member": "H₂O₂", "r²SCAN+rVV10": 0.83, "CCSD(T) on a cluster": 1.02, "HSE06-D3(BJ)": 0.91, "rev-vdW-DF2": 0.8, "RPBE": 0.86, "ωB97M-V on a cluster": 0.91}, {"member": "H₂Se", "r²SCAN+rVV10": 0.99, "CCSD(T) on a cluster": 1.29, "HSE06-D3(BJ)": 1.03, "rev-vdW-DF2": 0.89, "RPBE": 1.09, "ωB97M-V on a cluster": 1.18}, {"member": "MeNH₂", "note": "Its own record lists a doubt.", "r²SCAN+rVV10": 1.13, "CCSD(T) on a cluster": 1.07, "HSE06-D3(BJ)": 1.14, "rev-vdW-DF2": 1.07, "RPBE": 0.53, "ωB97M-V on a cluster": 1.14}, {"member": "Me₂NNH₂", "note": "No saddle was found. Its own record lists a doubt. Its path starts with one bond already parted, for which no saddle was located.", "r²SCAN+rVV10": 0.95, "CCSD(T) on a cluster": 0.81, "HSE06-D3(BJ)": 0.92, "rev-vdW-DF2": 0.88, "RPBE": 0.3, "ωB97M-V on a cluster": 0.84}, {"member": "N₂H₄", "note": "Its own record lists a doubt.", "r²SCAN+rVV10": 1.09, "CCSD(T) on a cluster": 0.98, "HSE06-D3(BJ)": 1.08, "rev-vdW-DF2": 1.01, "RPBE": 0.73, "ωB97M-V on a cluster": 1.02}, {"member": "glycol", "note": "Its own record lists a doubt.", "r²SCAN+rVV10": 0.68, "CCSD(T) on a cluster": 0.76, "HSE06-D3(BJ)": 0.71, "rev-vdW-DF2": 0.66, "RPBE": 0.79, "ωB97M-V on a cluster": 0.62}, {"member": "iPrOH", "note": "Its own record lists a doubt.", "r²SCAN+rVV10": 0.57, "CCSD(T) on a cluster": 0.71, "HSE06-D3(BJ)": 0.65, "rev-vdW-DF2": 0.55, "RPBE": 0.71, "ωB97M-V on a cluster": 0.62}, {"member": "tBuOH", "note": "Its own record lists a doubt.", "r²SCAN+rVV10": 0.66, "HSE06-D3(BJ)": 0.72, "rev-vdW-DF2": 0.67, "RPBE": 0.9, "ωB97M-V on a cluster": 0.64}], "agreement": {"margin": 0.03, "all methods but CCSD(T) on a cluster and RPBE and ωB97M-V on a cluster": {"on_each_member's_sign": {"agree": 11, "disagree": 0}, "on_each_pair's_order": {"agree": 49, "disagree": 1, "too_close_to_tell": 5}}, "all methods": {"on_each_member's_sign": {"agree": 11, "disagree": 0}, "on_each_pair's_order": {"agree": 25, "disagree": 23, "too_close_to_tell": 7}}, "HSE06-D3(BJ) against r²SCAN+rVV10": {"on_each_member's_sign": {"agree": 11, "disagree": 0}, "on_each_pair's_order": {"agree": 51, "disagree": 1, "too_close_to_tell": 3}, "mean_difference": 0.0409, "mean_absolute_difference_as_percent_of_the_mean_size": 5.1, "mean_absolute_difference_in_changes_between_members_as_percent_of_their_mean_size": 13.3}, "rev-vdW-DF2 against r²SCAN+rVV10": {"on_each_member's_sign": {"agree": 11, "disagree": 0}, "on_each_pair's_order": {"agree": 50, "disagree": 0, "too_close_to_tell": 5}, "mean_difference": -0.0345, "mean_absolute_difference_as_percent_of_the_mean_size": 4.4, "mean_absolute_difference_in_changes_between_members_as_percent_of_their_mean_size": 12.3}, "RPBE against r²SCAN+rVV10": {"on_each_member's_sign": {"agree": 11, "disagree": 0}, "on_each_pair's_order": {"agree": 28, "disagree": 23, "too_close_to_tell": 4}, "mean_difference": -0.0227, "mean_absolute_difference_as_percent_of_the_mean_size": 28.4, "mean_absolute_difference_in_changes_between_members_as_percent_of_their_mean_size": 98.4}, "ωB97M-V on a cluster against r²SCAN+rVV10": {"on_each_member's_sign": {"agree": 11, "disagree": 0}, "on_each_pair's_order": {"agree": 46, "disagree": 4, "too_close_to_tell": 5}, "mean_difference": 0.0345, "mean_absolute_difference_as_percent_of_the_mean_size": 8.6, "mean_absolute_difference_in_changes_between_members_as_percent_of_their_mean_size": 29.5}, "CCSD(T) on a cluster against r²SCAN+rVV10": {"on_each_member's_sign": {"agree": 10, "disagree": 0}, "on_each_pair's_order": {"agree": 36, "disagree": 7, "too_close_to_tell": 2}, "mean_difference": 0.102, "mean_absolute_difference_as_percent_of_the_mean_size": 16.7, "mean_absolute_difference_in_changes_between_members_as_percent_of_their_mean_size": 46.2}}}, {"quantity": "the saddle's energy from the gas, in eV", "methods_and_checks": ["Plane-wave PAW DFT on slabs in VASP 6.6.1, with no zero-point terms. A learned potential proposed the structures, r²SCAN+rVV10 converged them, and any other method is a single point on those. This sort of step missed our check against measurements. Against 4 measured apparent activation energies, of silanes with silica's OH and of water with Al–CH₃, with zero-point terms added, r²SCAN+rVV10 was off by 0.27 eV on average (31% of their mean size), and too low in 2. On the same structures the error was 0.26 eV (30%) in HSE06-D3(BJ), 0.28 eV (33%) in rev-vdW-DF2, 0.48 eV (56%) in RPBE. Of 5 differences over 0.3 eV between those cases, r²SCAN+rVV10 had the right sign in 3, and was off by 0.45 eV (55%) on average. One reference was measured in supercritical CO₂, and one is our slope through two measured rates. No barrier of a metal precursor, or on a nitride, was checked. As a rough test of energies, one molecule's ligand exchanges in r²SCAN+rVV10 released this share of a whole cycle's measured heat, which includes the film's condensation: 72% for Al₂O₃. These checks, and any counts of repeated searches, are from calculations in our DFT code, another code. On our DFT code's structures for 81 cases, VASP's barriers and energies differed from that code's by a mean 0.016 eV in r²SCAN+rVV10 (1.4% of their mean size), by 0.009 eV or less in HSE06-D3(BJ) and RPBE (under 1%), and by 0.031 eV in rev-vdW-DF2 (3%). In the 38 quickest of 64 cases that were repeated whole, r²SCAN+rVV10's values differed by a median 0.013 eV (1%). But three of those searches ended with another path or site, and had values up to fourfold, or 1.5 eV, apart. RPBE has no dispersion term, so can put a state that dispersion binds, as it does a large adsorbed molecule, far too high. The methods' agreement is therefore also counted without it. A value “on a cluster” is a hybrid's on the slab, corrected to the named method on a cluster that is cut from it, and so isn't independent of that hybrid's."], "members": [{"member": "AcOH", "r²SCAN+rVV10": -0.14, "CCSD(T) on a cluster": 0.09, "HSE06-D3(BJ)": -0.02, "rev-vdW-DF2": -0.05, "RPBE": 0.79, "ωB97M-V on a cluster": 0.0}, {"member": "HCOOH", "note": "Its own record lists a doubt.", "r²SCAN+rVV10": 0.04, "CCSD(T) on a cluster": 0.29, "HSE06-D3(BJ)": 0.21, "rev-vdW-DF2": 0.14, "RPBE": 1.06, "ωB97M-V on a cluster": 0.18}, {"member": "H₂", "r²SCAN+rVV10": 1.89, "CCSD(T) on a cluster": 2.16, "HSE06-D3(BJ)": 1.9, "rev-vdW-DF2": 1.85, "RPBE": 2.14, "ωB97M-V on a cluster": 2.06}, {"member": "H₂O₂", "r²SCAN+rVV10": 0.11, "CCSD(T) on a cluster": 0.42, "HSE06-D3(BJ)": 0.31, "rev-vdW-DF2": 0.17, "RPBE": 0.86, "ωB97M-V on a cluster": 0.3}, {"member": "H₂Se", "r²SCAN+rVV10": 0.52, "CCSD(T) on a cluster": 0.83, "HSE06-D3(BJ)": 0.51, "rev-vdW-DF2": 0.44, "RPBE": 1.08, "ωB97M-V on a cluster": 0.72}, {"member": "MeNH₂", "note": "Its own record lists a doubt. Its saddle is very loose, or another motion's.", "r²SCAN+rVV10": -0.43, "CCSD(T) on a cluster": -0.34, "HSE06-D3(BJ)": -0.4, "rev-vdW-DF2": -0.41, "RPBE": 0.14, "ωB97M-V on a cluster": -0.32}, {"member": "Me₂NNH₂", "note": "The path rises with no saddle."}, {"member": "N₂H₄", "note": "Only a part of the step has a saddle."}, {"member": "glycol", "note": "Its own record lists a doubt.", "r²SCAN+rVV10": -0.49, "CCSD(T) on a cluster": -0.23, "HSE06-D3(BJ)": -0.31, "rev-vdW-DF2": -0.41, "RPBE": 0.71, "ωB97M-V on a cluster": -0.36}, {"member": "iPrOH", "note": "Its own record lists a doubt.", "r²SCAN+rVV10": -0.34, "CCSD(T) on a cluster": -0.16, "HSE06-D3(BJ)": -0.22, "rev-vdW-DF2": -0.28, "RPBE": 0.66, "ωB97M-V on a cluster": -0.27}, {"member": "tBuOH", "note": "Its own record lists a doubt.", "r²SCAN+rVV10": -0.23, "HSE06-D3(BJ)": -0.13, "rev-vdW-DF2": -0.15, "RPBE": 0.9, "ωB97M-V on a cluster": -0.21}], "agreement": {"margin": 0.03, "all methods but CCSD(T) on a cluster and RPBE and ωB97M-V on a cluster": {"on_each_member's_sign": {"agree": 8, "disagree": 0, "too_close_to_tell": 1}, "on_each_pair's_order": {"agree": 34, "disagree": 1, "too_close_to_tell": 1}}, "all methods": {"on_each_member's_sign": {"agree": 4, "disagree": 5}, "on_each_pair's_order": {"agree": 30, "disagree": 5, "too_close_to_tell": 1}}, "HSE06-D3(BJ) against r²SCAN+rVV10": {"on_each_member's_sign": {"agree": 8, "disagree": 0, "too_close_to_tell": 1}, "on_each_pair's_order": {"agree": 35, "disagree": 1}, "mean_difference": 0.102, "mean_absolute_difference_as_percent_of_the_mean_size": 22.4, "mean_absolute_difference_in_changes_between_members_as_percent_of_their_mean_size": 12.2}, "rev-vdW-DF2 against r²SCAN+rVV10": {"on_each_member's_sign": {"agree": 9, "disagree": 0}, "on_each_pair's_order": {"agree": 34, "disagree": 0, "too_close_to_tell": 2}, "mean_difference": 0.0411, "mean_absolute_difference_as_percent_of_the_mean_size": 14.6, "mean_absolute_difference_in_changes_between_members_as_percent_of_their_mean_size": 9.2}, "RPBE against r²SCAN+rVV10": {"on_each_member's_sign": {"agree": 4, "disagree": 5}, "on_each_pair's_order": {"agree": 30, "disagree": 5, "too_close_to_tell": 1}, "mean_difference": 0.823, "mean_absolute_difference_as_percent_of_the_mean_size": 176.8, "mean_absolute_difference_in_changes_between_members_as_percent_of_their_mean_size": 49.2}, "ωB97M-V on a cluster against r²SCAN+rVV10": {"on_each_member's_sign": {"agree": 8, "disagree": 0, "too_close_to_tell": 1}, "on_each_pair's_order": {"agree": 36, "disagree": 0}, "mean_difference": 0.13, "mean_absolute_difference_as_percent_of_the_mean_size": 27.9, "mean_absolute_difference_in_changes_between_members_as_percent_of_their_mean_size": 8.9}, "CCSD(T) on a cluster against r²SCAN+rVV10": {"on_each_member's_sign": {"agree": 7, "disagree": 1}, "on_each_pair's_order": {"agree": 27, "disagree": 1}, "mean_difference": 0.238, "mean_absolute_difference_as_percent_of_the_mean_size": 48.0, "mean_absolute_difference_in_changes_between_members_as_percent_of_their_mean_size": 10.1}}}, {"quantity": "the adsorption energy, in eV", "methods_and_checks": ["Plane-wave PAW DFT on slabs in VASP 6.6.1, with no zero-point terms. A learned potential proposed the structures, r²SCAN+rVV10 converged them, and any other method is a single point on those. This sort of step missed our check against measurements. Against 4 measured apparent activation energies, of silanes with silica's OH and of water with Al–CH₃, with zero-point terms added, r²SCAN+rVV10 was off by 0.27 eV on average (31% of their mean size), and too low in 2. On the same structures the error was 0.26 eV (30%) in HSE06-D3(BJ), 0.28 eV (33%) in rev-vdW-DF2, 0.48 eV (56%) in RPBE. Of 5 differences over 0.3 eV between those cases, r²SCAN+rVV10 had the right sign in 3, and was off by 0.45 eV (55%) on average. One reference was measured in supercritical CO₂, and one is our slope through two measured rates. No barrier of a metal precursor, or on a nitride, was checked. As a rough test of energies, one molecule's ligand exchanges in r²SCAN+rVV10 released this share of a whole cycle's measured heat, which includes the film's condensation: 72% for Al₂O₃. These checks, and any counts of repeated searches, are from calculations in our DFT code, another code. On our DFT code's structures for 81 cases, VASP's barriers and energies differed from that code's by a mean 0.016 eV in r²SCAN+rVV10 (1.4% of their mean size), by 0.009 eV or less in HSE06-D3(BJ) and RPBE (under 1%), and by 0.031 eV in rev-vdW-DF2 (3%). In the 38 quickest of 64 cases that were repeated whole, r²SCAN+rVV10's values differed by a median 0.013 eV (1%). But three of those searches ended with another path or site, and had values up to fourfold, or 1.5 eV, apart. RPBE has no dispersion term, so can put a state that dispersion binds, as it does a large adsorbed molecule, far too high. The methods' agreement is therefore also counted without it. A value “on a cluster” is a hybrid's on the slab, corrected to the named method on a cluster that is cut from it, and so isn't independent of that hybrid's."], "members": [{"member": "AcOH", "r²SCAN+rVV10": -0.85, "CCSD(T) on a cluster": -0.81, "HSE06-D3(BJ)": -0.83, "rev-vdW-DF2": -0.78, "RPBE": -0.14, "ωB97M-V on a cluster": -0.81}, {"member": "HCOOH", "note": "Its own record lists a doubt.", "r²SCAN+rVV10": -0.8, "CCSD(T) on a cluster": -0.75, "HSE06-D3(BJ)": -0.75, "rev-vdW-DF2": -0.72, "RPBE": -0.18, "ωB97M-V on a cluster": -0.76}, {"member": "H₂", "r²SCAN+rVV10": -0.08, "CCSD(T) on a cluster": -0.08, "HSE06-D3(BJ)": -0.09, "rev-vdW-DF2": -0.08, "RPBE": 0.06, "ωB97M-V on a cluster": -0.08}, {"member": "H₂O₂", "r²SCAN+rVV10": -0.72, "CCSD(T) on a cluster": -0.61, "HSE06-D3(BJ)": -0.6, "rev-vdW-DF2": -0.63, "RPBE": 0.03, "ωB97M-V on a cluster": -0.61}, {"member": "H₂Se", "r²SCAN+rVV10": -0.46, "CCSD(T) on a cluster": -0.45, "HSE06-D3(BJ)": -0.52, "rev-vdW-DF2": -0.45, "RPBE": -0.01, "ωB97M-V on a cluster": -0.46}, {"member": "MeNH₂", "note": "Its own record lists a doubt.", "r²SCAN+rVV10": -1.1, "CCSD(T) on a cluster": -1.04, "HSE06-D3(BJ)": -1.09, "rev-vdW-DF2": -1.05, "RPBE": -0.32, "ωB97M-V on a cluster": -1.08}, {"member": "Me₂NNH₂", "note": "Its own record lists a doubt. Its path starts with one bond already parted, for which no saddle was located.", "r²SCAN+rVV10": -0.99, "CCSD(T) on a cluster": -0.88, "HSE06-D3(BJ)": -0.93, "rev-vdW-DF2": -0.92, "RPBE": 0.03, "ωB97M-V on a cluster": -0.89}, {"member": "N₂H₄", "note": "Its own record lists a doubt.", "r²SCAN+rVV10": -1.07, "CCSD(T) on a cluster": -0.97, "HSE06-D3(BJ)": -1.02, "rev-vdW-DF2": -1.01, "RPBE": -0.3, "ωB97M-V on a cluster": -1.0}, {"member": "glycol", "note": "Its own record lists a doubt.", "r²SCAN+rVV10": -1.11, "CCSD(T) on a cluster": -0.99, "HSE06-D3(BJ)": -1.0, "rev-vdW-DF2": -1.02, "RPBE": -0.08, "ωB97M-V on a cluster": -0.99}, {"member": "iPrOH", "note": "Its own record lists a doubt.", "r²SCAN+rVV10": -0.9, "CCSD(T) on a cluster": -0.86, "HSE06-D3(BJ)": -0.87, "rev-vdW-DF2": -0.83, "RPBE": -0.06, "ωB97M-V on a cluster": -0.89}, {"member": "tBuOH", "note": "Its own record lists a doubt.", "r²SCAN+rVV10": -0.88, "HSE06-D3(BJ)": -0.86, "rev-vdW-DF2": -0.82, "RPBE": 0.05, "ωB97M-V on a cluster": -0.86}], "agreement": {"margin": 0.03, "all methods but CCSD(T) on a cluster and RPBE and ωB97M-V on a cluster": {"on_each_member's_sign": {"agree": 11, "disagree": 0}, "on_each_pair's_order": {"agree": 50, "disagree": 0, "too_close_to_tell": 5}}, "all methods": {"on_each_member's_sign": {"agree": 6, "disagree": 2, "too_close_to_tell": 3}, "on_each_pair's_order": {"agree": 31, "disagree": 14, "too_close_to_tell": 10}}, "HSE06-D3(BJ) against r²SCAN+rVV10": {"on_each_member's_sign": {"agree": 11, "disagree": 0}, "on_each_pair's_order": {"agree": 50, "disagree": 0, "too_close_to_tell": 5}, "mean_difference": 0.0364, "mean_absolute_difference_as_percent_of_the_mean_size": 6.0, "mean_absolute_difference_in_changes_between_members_as_percent_of_their_mean_size": 17.6}, "rev-vdW-DF2 against r²SCAN+rVV10": {"on_each_member's_sign": {"agree": 11, "disagree": 0}, "on_each_pair's_order": {"agree": 50, "disagree": 0, "too_close_to_tell": 5}, "mean_difference": 0.0591, "mean_absolute_difference_as_percent_of_the_mean_size": 7.3, "mean_absolute_difference_in_changes_between_members_as_percent_of_their_mean_size": 9.7}, "RPBE against r²SCAN+rVV10": {"on_each_member's_sign": {"agree": 6, "disagree": 2, "too_close_to_tell": 3}, "on_each_pair's_order": {"agree": 31, "disagree": 13, "too_close_to_tell": 11}, "mean_difference": 0.731, "mean_absolute_difference_as_percent_of_the_mean_size": 89.7, "mean_absolute_difference_in_changes_between_members_as_percent_of_their_mean_size": 86.5}, "ωB97M-V on a cluster against r²SCAN+rVV10": {"on_each_member's_sign": {"agree": 11, "disagree": 0}, "on_each_pair's_order": {"agree": 48, "disagree": 0, "too_close_to_tell": 7}, "mean_difference": 0.0482, "mean_absolute_difference_as_percent_of_the_mean_size": 5.9, "mean_absolute_difference_in_changes_between_members_as_percent_of_their_mean_size": 15.6}, "CCSD(T) on a cluster against r²SCAN+rVV10": {"on_each_member's_sign": {"agree": 10, "disagree": 0}, "on_each_pair's_order": {"agree": 41, "disagree": 0, "too_close_to_tell": 4}, "mean_difference": 0.064, "mean_absolute_difference_as_percent_of_the_mean_size": 7.9, "mean_absolute_difference_in_changes_between_members_as_percent_of_their_mean_size": 14.4}}}, {"quantity": "the reaction energy, in eV", "methods_and_checks": ["Plane-wave PAW DFT on slabs in VASP 6.6.1, with no zero-point terms. A learned potential proposed the structures, r²SCAN+rVV10 converged them, and any other method is a single point on those. This sort of step missed our check against measurements. Against 4 measured apparent activation energies, of silanes with silica's OH and of water with Al–CH₃, with zero-point terms added, r²SCAN+rVV10 was off by 0.27 eV on average (31% of their mean size), and too low in 2. On the same structures the error was 0.26 eV (30%) in HSE06-D3(BJ), 0.28 eV (33%) in rev-vdW-DF2, 0.48 eV (56%) in RPBE. Of 5 differences over 0.3 eV between those cases, r²SCAN+rVV10 had the right sign in 3, and was off by 0.45 eV (55%) on average. One reference was measured in supercritical CO₂, and one is our slope through two measured rates. No barrier of a metal precursor, or on a nitride, was checked. As a rough test of energies, one molecule's ligand exchanges in r²SCAN+rVV10 released this share of a whole cycle's measured heat, which includes the film's condensation: 72% for Al₂O₃. These checks, and any counts of repeated searches, are from calculations in our DFT code, another code. On our DFT code's structures for 81 cases, VASP's barriers and energies differed from that code's by a mean 0.016 eV in r²SCAN+rVV10 (1.4% of their mean size), by 0.009 eV or less in HSE06-D3(BJ) and RPBE (under 1%), and by 0.031 eV in rev-vdW-DF2 (3%). In the 38 quickest of 64 cases that were repeated whole, r²SCAN+rVV10's values differed by a median 0.013 eV (1%). But three of those searches ended with another path or site, and had values up to fourfold, or 1.5 eV, apart. RPBE has no dispersion term, so can put a state that dispersion binds, as it does a large adsorbed molecule, far too high. The methods' agreement is therefore also counted without it. A value “on a cluster” is a hybrid's on the slab, corrected to the named method on a cluster that is cut from it, and so isn't independent of that hybrid's."], "members": [{"member": "AcOH", "r²SCAN+rVV10": -0.24, "HSE06-D3(BJ)": -0.14, "rev-vdW-DF2": -0.17, "RPBE": 0.22}, {"member": "HCOOH", "note": "Its own record lists a doubt.", "r²SCAN+rVV10": -0.11, "HSE06-D3(BJ)": -0.01, "rev-vdW-DF2": -0.04, "RPBE": 0.25}, {"member": "H₂", "r²SCAN+rVV10": 0.99, "CCSD(T) on a cluster": 0.92, "HSE06-D3(BJ)": 0.92, "rev-vdW-DF2": 0.96, "RPBE": 0.81, "ωB97M-V on a cluster": 0.94}, {"member": "H₂O₂", "r²SCAN+rVV10": -0.28, "HSE06-D3(BJ)": -0.14, "rev-vdW-DF2": -0.25, "RPBE": -0.16}, {"member": "H₂Se", "r²SCAN+rVV10": 0.26, "CCSD(T) on a cluster": 0.25, "HSE06-D3(BJ)": 0.16, "rev-vdW-DF2": 0.2, "RPBE": 0.24, "ωB97M-V on a cluster": 0.25}, {"member": "MeNH₂", "note": "Its own record lists a doubt.", "r²SCAN+rVV10": 0.03, "CCSD(T) on a cluster": 0.03, "HSE06-D3(BJ)": 0.06, "rev-vdW-DF2": 0.02, "RPBE": 0.21, "ωB97M-V on a cluster": 0.05}, {"member": "Me₂NNH₂", "note": "Its own record lists a doubt.", "r²SCAN+rVV10": -0.14, "HSE06-D3(BJ)": -0.13, "rev-vdW-DF2": -0.15, "RPBE": 0.32}, {"member": "N₂H₄", "note": "Its own record lists a doubt.", "r²SCAN+rVV10": -0.08, "HSE06-D3(BJ)": -0.03, "rev-vdW-DF2": -0.08, "RPBE": 0.13}, {"member": "glycol", "note": "Its own record lists a doubt.", "r²SCAN+rVV10": -0.71, "HSE06-D3(BJ)": -0.61, "rev-vdW-DF2": -0.66, "RPBE": -0.18}, {"member": "iPrOH", "note": "Its own record lists a doubt.", "r²SCAN+rVV10": -0.36, "CCSD(T) on a cluster": -0.38, "HSE06-D3(BJ)": -0.28, "rev-vdW-DF2": -0.32, "RPBE": 0.0, "ωB97M-V on a cluster": -0.35}, {"member": "tBuOH", "note": "Its own record lists a doubt.", "r²SCAN+rVV10": -0.36, "HSE06-D3(BJ)": -0.28, "rev-vdW-DF2": -0.31, "RPBE": 0.19, "ωB97M-V on a cluster": -0.36}], "agreement": {"margin": 0.03, "all methods but RPBE and CCSD(T) on a cluster and ωB97M-V on a cluster": {"on_each_member's_sign": {"agree": 8, "disagree": 0, "too_close_to_tell": 3}, "on_each_pair's_order": {"agree": 49, "disagree": 0, "too_close_to_tell": 6}}, "all methods": {"on_each_member's_sign": {"agree": 4, "disagree": 5, "too_close_to_tell": 2}, "on_each_pair's_order": {"agree": 33, "disagree": 9, "too_close_to_tell": 13}}, "HSE06-D3(BJ) against r²SCAN+rVV10": {"on_each_member's_sign": {"agree": 8, "disagree": 0, "too_close_to_tell": 3}, "on_each_pair's_order": {"agree": 49, "disagree": 0, "too_close_to_tell": 6}, "mean_difference": 0.0473, "mean_absolute_difference_as_percent_of_the_mean_size": 24.2, "mean_absolute_difference_in_changes_between_members_as_percent_of_their_mean_size": 18.3}, "rev-vdW-DF2 against r²SCAN+rVV10": {"on_each_member's_sign": {"agree": 10, "disagree": 0, "too_close_to_tell": 1}, "on_each_pair's_order": {"agree": 51, "disagree": 0, "too_close_to_tell": 4}, "mean_difference": 0.0182, "mean_absolute_difference_as_percent_of_the_mean_size": 11.8, "mean_absolute_difference_in_changes_between_members_as_percent_of_their_mean_size": 11.0}, "RPBE against r²SCAN+rVV10": {"on_each_member's_sign": {"agree": 4, "disagree": 5, "too_close_to_tell": 2}, "on_each_pair's_order": {"agree": 36, "disagree": 8, "too_close_to_tell": 11}, "mean_difference": 0.275, "mean_absolute_difference_as_percent_of_the_mean_size": 96.3, "mean_absolute_difference_in_changes_between_members_as_percent_of_their_mean_size": 59.8}, "ωB97M-V on a cluster against r²SCAN+rVV10": {"on_each_member's_sign": {"agree": 4, "disagree": 0, "too_close_to_tell": 1}, "on_each_pair's_order": {"agree": 9, "disagree": 0, "too_close_to_tell": 1}, "mean_difference": -0.006, "mean_absolute_difference_as_percent_of_the_mean_size": 4.5, "mean_absolute_difference_in_changes_between_members_as_percent_of_their_mean_size": 4.8}, "CCSD(T) on a cluster against r²SCAN+rVV10": {"on_each_member's_sign": {"agree": 3, "disagree": 0, "too_close_to_tell": 1}, "on_each_pair's_order": {"agree": 6, "disagree": 0}, "mean_difference": -0.025, "mean_absolute_difference_as_percent_of_the_mean_size": 6.1, "mean_absolute_difference_in_changes_between_members_as_percent_of_their_mean_size": 5.1}}}]}